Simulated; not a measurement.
{"film": "amorphous Ga–Zn oxide (Ga:Zn = 1:5)", "defect": "one added Cl", "series": "Added Cl atoms in amorphous Ga–Zn oxide (Ga:Zn = 1:5), from site to site", "method": "Plane-wave PAW DFT in our DFT code, at the one k-point (¼, ¼, ¼) and at the film's own fixed lattice. r²SCAN found the structures, with the middle of a smooth cutoff at 330 eV in the searches and then at 540 eV. HSE06, DD-PBE0 and HISS are single points at those structures, at 510 eV. DD-PBE0 has 1/ε∞ = 0.288 of exact exchange, by the film's calculated ε∞, and HISS is a double range-separated hybrid. An even number of electrons was relaxed without spin, and then tested for a lower magnetic state in r²SCAN, but not in the hybrids. \"HSE06, relaxed\" is no single point, but has each structure converged again in HSE06. At each charge DFT relaxed starting structures about the site. Where a first round of those gave a form of the wanted sort, with an even number of electrons, a learned potential proposed more. The lowest form of that sort was taken, which needn't be the lowest in the cell. Where hops were searched, it then settled, step by step, into any lower minimum that it reaches with its charge kept, either over less than 0.2 eV or, if that minimum is no hop away, by a way no higher than its lowest hop. The film wasn't annealed about it. Only the ion Cl⁻ was searched, between the film's atoms or in the place of an O that it pushes out. The first starts lay within about 3.5 Å of the chosen O, and were followed wherever they relaxed to. A formation energy has the Fermi level at the same method's conduction edge, counts Cl from ½Cl₂ at rest, and has Kumagai and Oba's correction for a charge's images. The edges are from a 2×2×2 mesh through Γ. Electrons that spread over more than a quarter of the atoms are the band's, and give no value. Atoms' charges and spins, lengths and harmonic wavenumbers are r²SCAN's, the last with all but the defect's own atoms held. A free energy adds the ideal gases, those atoms' modes and an O₂'s spin states, less the chosen O's three modes for each O of the film that those atoms include or replace, and no other change in the film's vibrations or edges. To see whether the glass itself had relaxed, each of r²SCAN's forms was undone and relaxed, which can miss a gain. A form one hop away wasn't, and may include one. It's the end of a hop that was recorded, and others may end lower. In, Ga and Zn count as bonded to O, F or N within 2.65, 2.35 and 2.5 Å, and to Cl within 0.35 more. Two anions are bonded within 2.1 Å, or 2.3 with Cl. A metal's count of O leaves out an added O₂. Its bond to O is broken or made if it passes that length by 0.15 Å on both sides. Coordinates are in Å from the middle of the defect's anions, or from the O that has most of a lone hole, as are a form's distances to the chosen site and to other forms. The film's change leaves out any atom that is added or taken out, with its bonds.", "film's_making": "The film is modelled by 7 cubic, periodic and stoichiometric cells of 150 atoms, with no surface and no hydrogen of their own. A learned potential cooled each from a melt, at 30 K/ps from 1,900 to 700 K, at no pressure. Most compositions were cooled more slowly, but those like this one then tend to crystallise. 1 more of this film's cells was dropped for beginning to crystallise. r²SCAN relaxed the cells to zero pressure, though a cube keeps a shear stress of about 1 GPa, and aged them: it put a vacancy (neutral, and +2) or a proton at each O, or a hydride beside each metal atom, relaxed, undid that and relaxed again, and kept any form that was over 0.04 eV lower with no O–O or metal–metal bond. A wider search can still find lower ones. A sputtered or ALD film isn't made so, and its structure may differ.", "known_errors": "At 30 sites of ten such defects in three compositions, r²SCAN's search was repeated with up to twice the starts and other random shakes. Of their 55 forms, 51 kept their energy within 0.05 eV. The other four differed by 0.3 to 0.5 eV (20 to 35% of r²SCAN's mean gap), two each way, so a search can miss a lower form. In cells four times as large, relaxed again in r²SCAN at the lower cutoff and with no new search, 55 formation energies moved by 0.13 eV, and 39 levels by 0.12 (root mean squares; both about 9% of that gap). Those of charged added O, of two holes and of two trapped electrons moved by up to 0.5. At the same structures, 16 r²SCAN levels differed in VASP by 0.04 eV, and 47 formation energies by 0.08 (root mean squares; 3 and 6% of that gap).", "lab_check": "No energy or level of this defect in an amorphous film was compared with a measurement, so those and their trends with composition are unchecked. In crystals, the enthalpies of making ZnCl₂, GaCl₃ and InCl₃ from their metals' oxides and Cl₂, with O₂ given off, were compared with measured ones, at 298 K and with r²SCAN's harmonic modes. HSE06's were 0.06 eV off for each Cl (a root mean square; 25% of these small enthalpies), within our bar of 0.2 eV, r²SCAN's 28%, DD-PBE0's 24% and HISS's 9%. HSE06's changes between metals were off by 12% of the measured changes, within our bar of 50%. None has dispersion, which would lower these open crystals, so errors may cancel there. HSE06's gap of amorphous InGaZnO₄ is 21% under measured ones, and DD-PBE0's and HISS's are 8 to 9% over.", "cell": {"atoms": "Ga12 Zn60 O78", "side_Å": 12.46, "film's_density_g/cm³": 5.27}, "site": "cell 4, site 130, an O that was chosen at random, apart from its cell's others", "cell's_gap_eV": {"r²SCAN": 1.33, "HSE06": 2.53, "DD-PBE0": 3.6, "HISS": 3.41, "HSE06, relaxed": 2.57}, "calculated_static_permittivity_in_the_correction": 11.1, "charges": [{"charge": "−1", "starting_structures": "45", "it_is": "a chloride ion", "its_anions": [{"atom": "Cl", "its_metals_(and_how_many_O_each_has)": "Zn at 2.29 Å (3 O), Zn at 2.41 Å (4 O)", "Bader_charge_e": -0.69}], "from_the_chosen_site_Å": 3.36, "film's_change": {"furthest_move": "Zn by 0.56 Å", "move_over_0.5_Å": "2 Zn and 2 O", "bonds_broken": "2 Zn–O", "bonds_made": "1 Ga–O and 1 Zn–O"}, "atoms_within_3.5_Å_xyz": "Cl 0.00 0.00 0.00; Zn 2.23 -0.31 0.45; Zn -2.34 0.24 0.50; O -1.86 2.19 -0.05; Zn 1.25 -1.97 -1.83; O 2.03 -2.17 -0.03; O -2.82 -0.99 -0.96; Ga -0.37 3.05 0.76; O -0.25 -1.32 -2.91; Zn -1.99 -0.26 -2.51; O 0.31 2.35 2.30; Zn -0.89 2.65 -1.87; O 3.18 1.05 -0.48; O -2.50 -0.35 2.38; O 2.55 0.02 2.35", "its_own_atoms'_wavenumbers_cm⁻¹": [299, 137, 85], "formation_energy_eV": {"r²SCAN": -1.93, "HSE06": -1.85, "DD-PBE0": -2.35, "HISS": -2.33, "HSE06, relaxed": -1.85}, "of_which_the_images'_correction_in_r²SCAN_eV": 0.15, "to_add_for_a_free_energy_eV": {"against": "1 bar of Cl₂", "100 °C": 0.32}}], "note_on_the_runs": "A run of rough relaxations has up to four, with the time of all and the steps of the longest.", "run_times": ["rough r²SCAN relaxations of a search, in our DFT code, 13 runs (150 to 151 atoms): 66 to 693 s each on 4 vCPUs (AMD EPYC, Intel Xeon).", "relaxations with a learned potential, and not DFT (151 atoms): 4 s on one shared H100.", "r²SCAN relaxation and single point, in our DFT code, 2 runs (150 to 151 atoms): 147 to 268 s each on 8 vCPUs (AMD EPYC, Intel Xeon).", "single points in HSE06, DD-PBE0, HISS, with the search for lower states, in our DFT code (151 atoms): 60 s on one H100.", "HSE06 relaxation and single point, in our DFT code (151 atoms): 28 s on one H100.", "r²SCAN force constants by finite differences, in our DFT code, 2 runs (150 to 151 atoms): 195 to 267 s each on 8 vCPUs (AMD EPYC, Intel Xeon).", "the molecule Cl₂ in each method, with its modes, in our DFT code (2 atoms): 319 s on 8 vCPUs (Intel Xeon).", "rough r²SCAN relaxations of a search, in our DFT code (150 atoms): 7 s on one H200.", "r²SCAN relaxation and single point, in our DFT code (150 atoms): 11 s on one H200.", "single points in HSE06, DD-PBE0, HISS, with the search for lower states, in our DFT code (150 atoms): 37 s on one H200.", "HSE06 relaxation and single point, in our DFT code (150 atoms): 18 s on one H200.", "single points in r²SCAN, HSE06, DD-PBE0, HISS, with the search for lower states, in our DFT code (150 atoms): 104 s on one H200.", "single points in HSE06, with the search for lower states, in our DFT code (150 atoms): 29 s on one H200."]}